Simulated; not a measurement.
{"material": "amorphous Al₄₆La₂₄B₁₆Si₁₄ oxide", "nominal_atomic_percent": {"Al": 17.9, "B": 6.23, "La": 9.34, "O": 61.09, "Si": 5.45}, "how_its_cells_were_made": "The learned potential PET-MAD-S 1.6 cooled 6 melts of about 101 atoms (starting temperature 3800 to 4200 K) at 110 to 120 K/ps, with its pressure corrected to DFT's, to 45% of their starting temperature, and then to 300 K in a few ps. VASP, in r²SCAN+rVV10 without spin, then relaxed each glass's atoms and volume at 0 K. Springs kept the hot anions from pairing. So fast a quench leaves more disorder than a real glass has, and the composition may really crystallise or unmix.", "cell": "Number 3 of 6. One cell's values scatter about the glass's.", "atoms_in_the_cell": {"Al": 18, "B": 6, "La": 10, "O": 61, "Si": 5}, "structure": {"method": "A learned potential's quench, last relaxed in r²SCAN+rVV10 by our DFT code.", "cubic_cell_side_angstrom": 10.819, "positions_angstrom": {"Al": [[10.42, 2.17, 6.62], [6.83, 9.01, 5.88], [7.65, 6.0, 0.82], [3.99, 2.71, 10.41], [8.92, 7.95, 7.96], [6.62, 0.89, 0.52], [4.97, 2.45, 7.19], [8.89, 8.53, 0.19], [4.55, 9.21, 10.15], [2.28, 0.17, 0.29], [0.9, 2.89, 0.66], [5.4, 0.07, 4.6], [7.16, 0.85, 6.45], [1.13, 3.34, 3.98], [7.29, 10.26, 9.2], [3.64, 8.41, 5.62], [6.58, 5.24, 8.9], [4.37, 0.51, 2.16]], "B": [[6.05, 4.94, 6.17], [4.93, 4.96, 1.55], [10.26, 10.03, 6.3], [10.75, 7.58, 1.44], [6.65, 2.44, 9.07], [3.14, 1.59, 4.41]], "La": [[3.62, 5.23, 4.81], [1.04, 6.95, 7.0], [5.28, 7.77, 2.56], [1.2, 9.61, 3.71], [8.36, 9.97, 3.04], [9.01, 3.07, 2.74], [2.64, 5.87, 0.1], [2.19, 0.19, 7.55], [8.35, 6.31, 5.12], [9.61, 4.58, 9.64]], "O": [[4.47, 4.16, 0.54], [10.17, 8.93, 7.14], [7.85, 3.86, 5.03], [7.74, 7.73, 1.29], [4.18, 7.98, 0.53], [2.6, 7.03, 8.9], [6.18, 5.5, 1.64], [5.54, 10.18, 2.85], [10.31, 7.43, 0.16], [7.6, 7.77, 6.85], [10.28, 8.58, 2.22], [4.81, 8.51, 8.56], [2.46, 0.57, 4.94], [9.86, 6.47, 8.01], [10.36, 0.45, 2.42], [4.94, 1.47, 0.78], [4.97, 5.85, 8.82], [0.9, 2.5, 7.91], [0.28, 7.31, 4.67], [7.24, 8.16, 4.27], [5.17, 2.29, 9.02], [8.73, 4.64, 1.04], [7.11, 10.27, 7.47], [2.79, 2.9, 4.35], [5.05, 4.02, 6.37], [4.35, 1.32, 3.74], [3.84, 6.97, 6.63], [1.43, 5.08, 4.02], [3.25, 10.39, 9.8], [3.34, 7.77, 4.04], [10.76, 0.38, 6.89], [5.96, 5.82, 5.16], [9.42, 3.62, 7.39], [3.99, 5.5, 2.39], [9.73, 5.46, 3.41], [3.23, 2.28, 7.18], [7.68, 6.16, 9.87], [0.89, 6.72, 2.03], [2.04, 4.74, 6.9], [7.11, 4.95, 7.13], [10.76, 2.75, 5.02], [6.9, 2.43, 7.51], [10.2, 2.0, 0.28], [2.15, 9.07, 6.27], [7.07, 3.67, 9.55], [6.11, 10.07, 10.54], [8.65, 1.73, 6.12], [2.97, 3.77, 9.26], [7.16, 10.64, 4.98], [7.3, 1.26, 9.68], [0.63, 10.52, 0.04], [8.88, 10.31, 0.49], [0.65, 3.09, 2.36], [2.83, 10.57, 1.91], [10.02, 9.96, 4.97], [5.07, 9.37, 5.56], [7.53, 1.32, 1.95], [8.39, 8.86, 9.35], [5.41, 1.16, 6.06], [0.82, 4.45, 10.72], [2.38, 1.97, 0.22]], "Si": [[10.22, 0.43, 0.8], [0.34, 6.17, 3.52], [2.24, 3.44, 7.84], [4.11, 7.09, 8.25], [8.09, 3.3, 6.53]]}}, "density": {"method": "The volume that VASP's r²SCAN+rVV10 gave after the learned potential's quench.", "known_error": "It was 4% from the measured density (root mean square) in 45 oxide glasses and dense films.", "g_per_cm3": 4.01}, "thermal_conductivity": {"method": "Calculated by the harmonic theory of Allen and Feldman, in r²SCAN+rVV10 without spin, by our plane-wave PAW DFT code. That relaxed the cell's atoms again at its volume, to 0.003 eV/Å, and found its force constants by perturbation theory, at 500 eV and Γ. They were interpolated to 4×4×4 wavevectors, with the long-ranged forces of the Born charges. A mode's diffusivity sums its couplings to the others by the heat flux, and we gave that sum's delta function a Gaussian's standard deviation of 1.4 meV, which is four spacings of the lower half of the modes. The modes have Bose–Einstein statistics, and the structure is frozen at every temperature. Anharmonicity, the long free paths of sound waves, any electrons' heat and a film's interfaces are left out.", "known_error": "It usually reads low, and it failed its check on films. For about 55 bulk oxide glasses at room temperature, it gave a median 0.8 of the measured value, and 0.65 to 1.1 for eight in ten. About a quarter of those were measured as diffusivities, which we multiplied by our own heat capacities. For 19 oxide and nitride films the median was 0.8 too, but that range was 0.5 to 1.6, and it predicted the changes between one laboratory's films no better than assuming none. In–Zn and In–Ga–Zn oxides read 0.45 to 0.75, and no oxide of Hf or Zr could be checked. Other temperatures are nearly unchecked, and the cold values can be much lower still, as Si₃N₄'s was at 100 K.", "at_300_k_w_per_m_k": 0.802, "along_x_y_and_z_at_300_k_w_per_m_k": [0.81, 0.791, 0.805], "by_temperature_w_per_m_k": {"100 K": 0.391, "150 K": 0.549, "200 K": 0.662, "250 K": 0.743, "300 K": 0.802, "400 K": 0.878, "500 K": 0.923, "600 K": 0.951}}, "dielectric_response": {"method": "Perturbation theory in r²SCAN+rVV10 by our DFT code, on a shifted 2×2×2 mesh, with the ions' part from the harmonic modes at Γ. One soft mode can dominate that part in a cell.", "known_error": "These weren't themselves checked against measurements. In 356 oxide cells both constants were a median 2% above those of a method in VASP, whose static constant erred by about 25% against measured oxides. That one was 1.6 to 1.8 times too high for five of nine films with much La or Zr, and only 0.4 to 0.6 of the four highest measured constants, those of Nb₂O₅, SrTa₂O₆, LaLuO₃ and a bismuth borate.", "electronic_dielectric_constant": 3.07, "static_dielectric_constant": 11.5, "mean_born_charges_e": {"Al": 2.75, "B": 2.24, "La": 3.99, "O": -1.94, "Si": 3.13}}, "run_times": ["r²SCAN+rVV10 relaxation, perturbation theory with a field and Allen–Feldman sums in our DFT code (100 atoms): 435 s on 16 vCPUs (AMD EPYC)."]}